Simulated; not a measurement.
{"formula": "C10H8CdCl2N2", "space_group": "C2/c", "property": "relaxed structure and formation energy", "method": {"name": "r²SCAN+rVV10", "program": "dft", "known_error": "On molecular and organic crystals with hydrogen in our tests, none with a Hubbard U, it put 14 formation energies 0.1 eV per atom below their measured enthalpies, and made volumes 5% too small, on average. Its competing phases and elements may have used any of our builds. Put on one zero, their energies agreed within 0.13 meV per atom in nine of ten, but about one magnetic run in fifty ended in another state."}, "notes": ["The hull is built from a list of measured and predicted phases of these elements, in the same method. Most of those were relaxed by a learned potential and then loosely by DFT, which in a few left the potential's cell as it was.", "The formation energy leaves out zero-point energy, which matters with so much hydrogen.", "An organic compound can lie far above the hull and still keep, since its bonds change only over high barriers.", "The groups are judged by their atoms' distances, and leave out bonds to metals.", "A label such as H1 counts that element's sites, in the structure's order.", "The formation energy is relative to N₂ molecules, H₂ molecules, hcp Cd, graphite and Cl₂ molecules.", "Our list of phases has no other structure of this formula, so none was compared.", "The gap in r²SCAN+rVV10 is typically 20 to 30% too narrow, by our tests."], "structure": {"cell": {"a": 16.997, "b": 9.243, "c": 7.008, "beta": 108.8}, "sites": [["N", "8f", 0.0759, 0.1992, 0.393], ["H", "8f", 0.06, 0.1622, 0.8339], ["H", "8f", 0.1754, 0.3131, 0.5744], ["H", "8f", 0.2023, 0.1497, 0.0667], ["H", "8f", 0.2355, 0.4075, 0.3079], ["Cd", "4e", 0, 0.4075, 0.25], ["C", "8f", 0.0426, 0.0701, 0.3233], ["C", "8f", 0.0868, 0.0577, 0.8868], ["C", "8f", 0.1531, 0.2054, 0.5221], ["C", "8f", 0.1674, 0.0506, 0.0187], ["C", "8f", 0.2019, 0.0832, 0.5873], ["Cl", "8f", 0.0968, 0.4194, 0.0073]], "relaxed_in": "r²SCAN+rVV10", "before_relaxation": {"source": "a measured one from the Crystallography Open Database", "space_group": "C2/c", "cell": {"a": 17.552, "b": 9.317, "c": 7.171, "beta": 110.86}, "sites": [["N", "8f", 0.0746, 0.2066, 0.3936], ["H", "8f", 0.0623, 0.1366, 0.844], ["H", "8f", 0.1737, 0.3011, 0.5736], ["H", "8f", 0.1949, 0.1238, 0.0681], ["H", "8f", 0.2486, 0.4023, 0.3172], ["Cd", "4e", 0, 0.4135, 0.25], ["C", "8f", 0.0426, 0.0782, 0.3253], ["C", "8f", 0.0861, 0.0482, 0.8904], ["C", "8f", 0.1513, 0.2121, 0.5256], ["C", "8f", 0.1646, 0.0404, 0.0242], ["C", "8f", 0.1982, 0.0906, 0.5928], ["Cl", "8f", 0.0931, 0.4168, 0.0119]]}}, "values": {"formation_energy_eV_per_atom": -0.189, "energy_above_hull_meV_per_atom": 192, "cohesive_energy_eV_per_atom": 4.94, "band_gap_eV": 3.05, "gap_is_direct": false, "least_direct_gap_eV": 3.14, "density_g_per_cm3": 2.16, "volume_Å3_per_atom": 11.33, "magnetic_order": "none", "covalent_groups_of_non_metals_per_formula_unit": {"C10H8N2": 1}, "dimensions_of_bonding": 1, "is_polar": false, "nearest_neighbours_Å": {"H–C": 1.08, "N–C": 1.33, "N–Cd": 2.35, "Cd–Cl": 2.57}, "neighbours": {"N": "2 C at 1.33 and 1.34 Å (119° apart) and 1 Cd at 2.35 Å", "H1, H2, H3 and H4": "1 C at 1.08 to 1.09 Å", "Cd": "2 N at 2.35 Å and 4 Cl (2 at 2.57 and 2 at 2.72 Å) [CdN₂Cl₄ octahedron, angles 70 to 103°]", "C1": "1 N at 1.34 Å and 2 C at 1.39 and 1.48 Å", "C2, C4 and C5": "1 H at 1.08 Å and 2 C at 1.38 to 1.39 Å (C–C–C 118 to 119°)", "C3": "1 H at 1.09 Å, 1 N at 1.33 Å and 1 C at 1.39 Å (N–C–C 123°)", "Cl": "2 Cd at 2.57 and 2.72 Å (95° apart)"}, "shortest_distances_of_other_pairs_Å": {"Cd–Cd": 3.9}, "lowest_mixture_of_other_formulas": [{"formula": "Cd(NH3)2Cl2", "space_group": "C2/m", "share_of_atoms": 0.478, "formation_energy_eV_per_atom": -0.738, "structure_is_from": "the Materials Project"}, {"formula": "C", "share_of_atoms": 0.413}, {"formula": "CH4", "space_group": "I-43m", "share_of_atoms": 0.109, "formation_energy_eV_per_atom": -0.258, "structure_is_from": "the Materials Project"}], "energy_above_that_mixture_meV_per_atom": 192}, "measured": ["Measured at an unlisted temperature: a = 17.552 Å, b = 9.317 Å, c = 7.171 Å and β = 110.86° (Zhou et al., Acta Crystallographica E, 2003; COD 2202990). The relaxed volume is 4.9% smaller. In the measured cell, the relaxed fractional coordinates put every atom but H within 0.12 Å of its measured place, and every H within 0.28 Å. A measured place of H is often rough, above all where it was found with X-rays, which hardly see H and put it too near the atom that it is bonded to.", "Measured: volume 11.91 Å³/atom (293 K, diffraction)."], "notes_on_the_results": {"notes": ["DFT reaches this structure both by itself and after a learned potential has taken the relaxation's first steps. No distortion of lower symmetry was looked for, except any that an order of spins or orbitals brings, so the crystal may be unstable against one.", "Through its 2 N and 4 Cl, Cd shares edges with 2 Cd. That count leaves out C.", "The strongest bonds, judged by their lengths, form chains, and the shortest contact between those is H–H at 2.55 Å. Between atoms other than H it is C–C at 3.27 Å.", "No moments survive from a start with parallel spins.", "The band gap is indirect, from a point near k = (0.16, 0, −0.31) to the zone-boundary point k = (1, 0, 0). The least direct gap lies at Γ. Here k is in the reciprocal axes of the conventional cell."]}, "run_times": {"relaxation_and_ground_state": ["The learned potential PET-MAD, first guess at the structure, which DFT may not use (46 atoms): 16 s on 4 vCPUs (Intel Xeon).", "r²SCAN+rVV10 single point, 2 runs (46 atoms, 24 k-points, spin-polarised): 11 s each on 16 vCPUs.", "r²SCAN+rVV10 relaxation, 4 runs (46 atoms): from 10 s (24 k-points, 2 steps) to 22 s (24 k-points, 12 steps) on 16 vCPUs (AMD EPYC), summing to 64 s.", "r²SCAN+rVV10 single point with band energies, 3 runs (46 atoms, 24 k-points): from 7 s (bands at 11 k-points) to 19 s (bands at 64 k-points) on 16 vCPUs (AMD EPYC), summing to 37 s.", "Together these used 34 vCPU-minutes."]}}